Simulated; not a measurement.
{"reaction": "Ta(NtBu)Et3 → Ta(NtBu)HEt2 + C2H4", "what": "β-Hydride elimination from Et in (tert-butylimido)triethyltantalum, in the gas", "ligands": {"NtBu": "tert-butylimido", "Et": "ethyl"}, "about": "Each species is calculated as one uncharged molecule in vacuum, in its lowest form found, whatever its form in a real solid, liquid or vapour. Molecules are chosen to fill series, and some have never been made.", "series": ["β-Hydride elimination from Et in M(NtBu)Et3, in the gas", "β-Hydride elimination from X in Ta(NtBu)X3, in the gas", "β-Hydride elimination from Et in TaEt3Z (Z doubly bound), in the gas"], "method": {"program": "The DFT code, in Gaussian basis sets, with all electrons and scalar relativity (X2C).", "structures": "Shapes, conformers and spins were searched with the learned potential OrbMol-v2. The lowest few of each spin were then relaxed in PBE0-D3(BJ), which also gave the harmonic vibrations. That used x2c-TZVPPall on C and H, and the energies' basis on other atoms.", "energies": "Single points on those structures, each with a search for lower electronic states, in x2c-TZVPPall (quadruple zeta from K on) with added diffuse functions, and with no counterpoise correction. Open shells are unrestricted, and so is a singlet where that lowers it. Each species has the spin that is lowest in ωB97M-V, which is the main method. ωB97M(2) is a double hybrid.", "CCSD(T)": "On restricted Hartree–Fock orbitals, in x2c-TZVPPall, plus MP2's change on going to x2c-QZVPPall with added diffuse functions. Hf to Hg instead have cc-pwCVTZ-PP and cc-pwCVQZ-PP, with core potentials. The valence is correlated, with any shells just under it, and the rest is frozen. It isn't extrapolated to a complete basis.", "thermal_terms": "An ideal gas at 1 bar, of rigid rotors with PBE0-D3(BJ)'s unscaled harmonic vibrations. The entropy of modes under about 100 cm⁻¹ is damped by Grimme's formula. Only one conformer counts, so entropies and free energies of floppy molecules are rough. All the methods share these terms, and the spin–orbit shift.", "charges_and_bond_orders": "Intrinsic charges and spin populations come from the DFT code's own form of intrinsic atomic orbitals, and bond orders are Wiberg–Mayer indices in similar orbitals.", "spin_orbit_coupling": "Its shift is that of self-consistent two-component PBE0, in a triple-zeta basis with spin–orbit core potentials on heavy atoms. A light degenerate radical has its first-order lowering instead, and a free F, Cl or Br atom has its hydride's shift plus that lowering (an atom's from the DFT code's built-in PBE atom)."}, "check_against_measurements": "This kind of step is unchecked, as the check had no such case. On 16 measured enthalpies of reductive elimination (of H2, CH4, SiH4 or a halogen, mostly from groups 13 and 14), ωB97M-V is off by a mean of 11 kJ/mol (3.7%), and passes the marks that were set beforehand.", "check_of_the_search": "Of 139 random reactions that were searched again, with 2.5 times the effort and other random starts, 0 of 263 species and 2 of 32 saddles came out over 4 kJ/mol lower. The largest fall in a barrier was 41 kJ/mol (13%). The reaction enthalpies moved by a mean of 0.1 kJ/mol (0.04%). That leaves out 1 whose repeat hadn't ended.", "products_less_reactants": {"enthalpy_at_298_K_kJ_per_mol": {"ωB97M-V": 120.5, "PBE0-D3(BJ)": 134.7, "r²SCAN-D4": 128.3, "ωB97M(2)": 120.8, "CCSD(T)": 117.5}, "agreement": "The 5 values agree on its sign. They span 17 kJ/mol, or 14% of ωB97M-V's.", "its_parts_kJ_per_mol": {"ωB97M-V electronic energy": 134.9, "spin–orbit shift": 0.6, "PBE0-D3(BJ) zero-point energy": -14.3, "heating to 298 K": -0.6}, "PBE0-D3(BJ)_entropy_at_298_K_J_per_mol_K": 137, "ωB97M-V_Gibbs_energy_at_1_bar_kJ_per_mol": {"298 K": 80, "500 K": 49, "700 K": 19}, "D3(BJ)_dispersion's_part_of_PBE0's_value_kJ_per_mol": 13.1}, "barrier": {"path": "One step, in the reactant's spin, in which a hydrogen moves from the ligand's β carbon to the centre, through a four-membered ring. No other mechanism was searched, and one may be faster.", "search": "It's the lowest found in 48 tries with the learned potential OrbMol-v2, refined in PBE0-D3(BJ). Only the potential's own saddle, which lies close by, was followed downhill to both sides.", "check_against_measurements": "This reaction counts as unchecked, as the check had too few cases like it. A check on 9 measured activation energies (of β-hydride elimination from alkyls of B, Al and Ga, and of the decay of SiH4, Si2H6 and GeH4) missed its marks, as only 5 gave a saddle in PBE0. With ωB97M-V added for such saddles, 9 of the same cases give one, and ωB97M-V is off by a mean of 10 kJ/mol (6.3%), and most on Si2H6, whose saddle lies under its products. Its changes between like molecules are 83% off, and too few are clear for a verdict.", "notes": ["In enthalpy the saddle lies below the separate products, so parting those takes more than this barrier."], "from_the_separate_reactants_to_the_saddle_without_tunnelling": {"enthalpy_at_298_K_kJ_per_mol": {"ωB97M-V": 113.2, "PBE0-D3(BJ)": 124.7, "r²SCAN-D4": 118.0, "ωB97M(2)": 113.1, "CCSD(T)": 113.8}, "agreement": "The 5 values agree on its sign. They span 12 kJ/mol, or 10% of ωB97M-V's.", "its_parts_kJ_per_mol": {"ωB97M-V electronic energy": 123.3, "spin–orbit shift": 0.7, "PBE0-D3(BJ) zero-point energy": -7.5, "heating to 298 K": -3.3}, "PBE0-D3(BJ)_entropy_at_298_K_J_per_mol_K": -23, "ωB97M-V_Gibbs_energy_at_1_bar_kJ_per_mol": {"298 K": 120, "500 K": 123, "700 K": 125}, "D3(BJ)_dispersion's_part_of_PBE0's_value_kJ_per_mol": -4.8}, "saddle_in_PBE0-D3(BJ)": {"imaginary_wavenumber_cm⁻¹": 121, "breaking": [{"bond": "C–H", "length_Å": 1.931, "order": 0.18}, {"bond": "Ta–C", "length_Å": 2.525, "order": 0.27}], "forming": [{"bond": "Ta–H", "length_Å": 1.813, "order": 0.6}], "moving_hydrogen's_intrinsic_charge_e": -0.23, "centre's_intrinsic_charge_e": 1.26, "atoms_Å": "Ta 0.000 0.000 0.000; C 3.414 -0.138 -2.006; C 3.112 0.359 -0.593; C 3.486 1.837 -0.473; C 3.903 -0.459 0.427; N 1.715 0.217 -0.329; H 2.845 0.436 -2.739; H 4.478 -0.040 -2.235; H 3.133 -1.188 -2.104; H 3.262 2.201 0.531; H 2.917 2.432 -1.190; H 4.550 1.985 -0.668; H 3.636 -1.514 0.354; H 3.677 -0.120 1.439; H 4.977 -0.361 0.256; C 0.399 -2.989 0.810; C -0.066 -1.660 1.415; H -0.257 -3.325 0.002; H 0.417 -3.792 1.554; H 1.406 -2.912 0.393; H 0.582 -1.395 2.258; H -1.072 -1.774 1.838; C -2.480 -0.759 -1.016; C -1.106 -0.779 -1.686; H -2.995 -1.721 -1.041; H -3.137 -0.011 -1.459; H -2.441 -0.503 0.068; H -0.702 -1.800 -1.740; H -1.116 -0.380 -2.696; C -0.799 2.517 0.149; C -0.842 2.089 -1.141; H -0.399 1.094 1.390; H 0.085 2.986 0.558; H -1.702 2.628 0.735; H 0.021 2.181 -1.788; H -1.782 1.828 -1.605"}}, "rates": {"method": "Transition-state theory for this one path, with no tunnelling or recrossing. It's capped where the step or its reverse would outrun the collisions of hard spheres 5 Å across. It's the forward rate alone, in the high-pressure limit, so a small molecule at a reactor's pressure can be far slower, and a surface far faster. The rates aren't checked against measurements, and an error of 10 kJ/mol changes one 8-fold at 300 °C. The methods share their entropies, whose error can be tenfold too, and isn't in the spread.", "200 °C": {"log10_of_the_rate_per_s": {"ωB97M-V": -0.5, "PBE0-D3(BJ)": -1.8, "r²SCAN-D4": -1.0, "ωB97M(2)": -0.5, "CCSD(T)": -0.6}, "spread_across_methods_in_powers_of_ten": 1.3, "in_ωB97M-V": {"set_by": "the saddle", "ΔH_kJ_per_mol": 112, "log10_of_the_prefactor_of_exp(−ΔH/RT)_per_s": 11.9}}, "300 °C": {"log10_of_the_rate_per_s": {"ωB97M-V": 1.8, "PBE0-D3(BJ)": 0.8, "r²SCAN-D4": 1.4, "ωB97M(2)": 1.8, "CCSD(T)": 1.8}, "spread_across_methods_in_powers_of_ten": 1.1, "in_ωB97M-V": {"set_by": "the saddle", "ΔH_kJ_per_mol": 112, "log10_of_the_prefactor_of_exp(−ΔH/RT)_per_s": 12.0}}, "400 °C": {"log10_of_the_rate_per_s": {"ωB97M-V": 3.5, "PBE0-D3(BJ)": 2.6, "r²SCAN-D4": 3.1, "ωB97M(2)": 3.5, "CCSD(T)": 3.4}, "spread_across_methods_in_powers_of_ten": 0.9, "in_ωB97M-V": {"set_by": "the saddle", "ΔH_kJ_per_mol": 112, "log10_of_the_prefactor_of_exp(−ΔH/RT)_per_s": 12.2}}}, "species": [{"species": "Ta(NtBu)Et3", "name": "(tert-butylimido)triethyltantalum", "formula": "C10H24NTa", "spin": "singlet", "starts_relaxed": {"by the learned potential": 40, "by DFT, until clearly higher": 2}, "in_PBE0-D3(BJ)": {"bonds_to_the_centre": [{"ligand": "NtBu", "count": 1, "distances_Å": {"Ta–N": 1.754}, "bond_order": 2.17, "relaxed_force_constant_N_per_m": 772, "ligand's_intrinsic_charge_e": -0.33}, {"ligand": "Et", "count": 3, "distances_Å": {"Ta–C": 2.153}, "bond_order": 0.87, "relaxed_force_constant_N_per_m": 204, "ligand's_intrinsic_charge_e": -0.35}], "angles_degrees": {"C–Ta–C": [112, 113], "C–Ta–N": [106, 107]}, "centre's_charge_e": {"intrinsic": 1.37, "Bader": 2.33}, "dipole_moment_D": 0.82, "highest_filled_level_eV": -6.66, "orbital_gap_eV": 5.91, "zero_point_energy_kJ_per_mol": 831.7, "entropy_at_298_K_J_per_mol_K": 612, "strongest_harmonic_infrared_bands_[cm⁻¹,km/mol]": [[1353, 338], [3027, 97], [3045, 82], [3126, 105], [3132, 70]], "atoms_Å": "Ta 0.000 0.000 0.000; C 3.587 1.627 0.113; C 3.103 0.369 -0.608; C 3.884 -0.847 -0.111; C 3.294 0.529 -2.116; N 1.713 0.180 -0.333; H 3.438 1.526 1.190; H 4.649 1.799 -0.077; H 3.027 2.498 -0.229; H 3.526 -1.753 -0.603; H 3.753 -0.967 0.965; H 4.950 -0.736 -0.321; H 2.730 1.389 -2.480; H 2.936 -0.360 -2.638; H 4.348 0.676 -2.360; C 0.621 -2.514 1.854; C -0.152 -1.202 1.780; H 0.368 -3.178 1.023; H 0.420 -3.068 2.776; H 1.696 -2.335 1.800; H 0.134 -0.543 2.614; H -1.232 -1.389 1.914; C -2.412 -0.823 -1.585; C -0.892 -0.978 -1.701; H -2.795 -1.178 -0.620; H -2.951 -1.388 -2.351; H -2.724 0.220 -1.687; H -0.608 -2.039 -1.660; H -0.530 -0.608 -2.664; C -0.677 2.855 -0.981; C -0.760 1.999 0.283; H 0.362 3.072 -1.235; H -1.118 2.354 -1.848; H -1.199 3.810 -0.873; H -1.813 1.883 0.592; H -0.252 2.495 1.116"}}, {"species": "Ta(NtBu)HEt2", "name": "(tert-butylimido)diethylhydridotantalum", "formula": "C8H20NTa", "spin": "singlet", "starts_relaxed": {"by the learned potential": 32, "by DFT, until clearly higher": 2}, "in_PBE0-D3(BJ)": {"bonds_to_the_centre": [{"ligand": "NtBu", "count": 1, "distances_Å": {"Ta–N": 1.747}, "bond_order": 2.21, "relaxed_force_constant_N_per_m": 791, "ligand's_intrinsic_charge_e": -0.29}, {"ligand": "H", "count": 1, "distances_Å": {"Ta–H": 1.794}, "bond_order": 0.81, "relaxed_force_constant_N_per_m": 183, "ligand's_intrinsic_charge_e": -0.31}, {"ligand": "Et", "count": 2, "distances_Å": {"Ta–C": 2.146}, "bond_order": 0.83, "relaxed_force_constant_N_per_m": 224, "ligand's_intrinsic_charge_e": -0.28}], "angles_degrees": {"C–Ta–C": [114], "C–Ta–H": [108, 118], "C–Ta–N": [106, 107], "H–Ta–N": [103]}, "centre's_charge_e": {"intrinsic": 1.22, "Bader": 2.26}, "dipole_moment_D": 1.48, "highest_filled_level_eV": -6.92, "orbital_gap_eV": 6.08, "zero_point_energy_kJ_per_mol": 683.2, "entropy_at_298_K_J_per_mol_K": 530, "strongest_harmonic_infrared_bands_[cm⁻¹,km/mol]": [[1353, 308], [1789, 244], [3046, 78], [3127, 103], [3134, 67]], "atoms_Å": "Ta 0.000 0.000 0.000; C -2.108 -2.934 -1.633; C -0.625 -2.841 -1.275; C -0.274 -3.895 -0.226; C 0.227 -3.044 -2.527; N -0.358 -1.542 -0.740; H -2.722 -2.780 -0.745; H -2.342 -3.916 -2.051; H -2.368 -2.170 -2.367; H -0.467 -4.900 -0.608; H -0.869 -3.744 0.676; H 0.781 -3.823 0.044; H 1.287 -2.968 -2.279; H 0.044 -4.029 -2.963; H -0.008 -2.283 -3.272; H -0.571 1.185 -1.219; C 2.372 0.610 -0.889; C 2.096 -0.041 0.456; H 2.819 -0.081 -1.601; H 1.434 0.971 -1.410; H 2.977 1.515 -0.834; H 2.325 0.625 1.294; H 2.605 -0.989 0.602; C -1.853 -1.011 2.495; C -1.255 0.154 1.723; H -2.524 -0.689 3.296; H -2.419 -1.665 1.830; H -1.071 -1.621 2.952; H -2.057 0.760 1.253; H -0.745 0.855 2.406"}}, {"species": "C2H4", "name": "ethylene", "formula": "C2H4", "smiles": "C=C", "spin": "singlet"}], "run_times": ["search over shapes, conformers and spins, with the learned potential OrbMol-v2, 3 runs (6 to 36 atoms): 14 to 440 s each on 4 vCPUs (AMD EPYC).", "PBE0-D3(BJ) relaxations and vibrations, in the DFT code, 2 runs (30 to 36 atoms): 571 to 898 s each on 16 vCPUs (AMD EPYC).", "single points in four functionals, with PBE0's charges and bond orders, in the DFT code, 3 runs (30 to 36 atoms): 225 to 307 s each on 16 vCPUs (AMD EPYC).", "PBE0-D3(BJ) relaxations and vibrations, in the DFT code (6 atoms): 10 s on 4 vCPUs (AMD EPYC).", "single points in four functionals, with PBE0's charges and bond orders, in the DFT code (6 atoms): 17 s on 4 vCPUs (AMD EPYC).", "PBE0 single points without and with spin–orbit coupling, in the DFT code, 2 runs (36 atoms): 38 s each on 16 vCPUs (AMD EPYC).", "CCSD(T) in a triple-zeta basis, and MP2 in a quadruple-zeta one, in the DFT code, 3 runs (30 to 36 atoms): 57 to 85 s each on one H200.", "PBE0 single points without and with spin–orbit coupling, in the DFT code (30 atoms): 33 s on 8 vCPUs (AMD EPYC).", "PBE0 single points without and with spin–orbit coupling, in the DFT code (6 atoms): 3 s on 4 vCPUs (AMD EPYC).", "CCSD(T) in a triple-zeta basis, and MP2 in a quadruple-zeta one, in the DFT code (6 atoms): 5 s on 4 vCPUs (AMD EPYC).", "search for the saddle point, with the learned potential OrbMol-v2 (36 atoms): 1,189 s on 4 vCPUs (AMD EPYC).", "PBE0-D3(BJ) saddle search and vibrations, in the DFT code (36 atoms): 442 s on 16 vCPUs (AMD EPYC)."]}